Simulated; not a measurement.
{"formula": "Cr4As3", "space_group": "Cm", "property": "a calculation that gave no result", "of": {"calculation": "magnetocrystalline anisotropy", "settings": {"functional": "r2SCAN", "self-consistent": false}}, "method": {"name": "magnetocrystalline anisotropy, for the crystal as relaxed in r²SCAN", "program": "dft"}, "notes": ["The remaining notes are on the crystal's structure and ground state.", "r²SCAN puts the magnetic metals Cr, Fe and Co too low in energy beside many of their compounds, so one that has been made can seem unstable, most of all where that element is among its competing phases.", "r²SCAN can give a metal moments that are too large, or that the real one lacks, and can choose the wrong order.", "r²SCAN's large moments on Cr made several metals' volumes over 5% too large in our tests."], "caution": "The crystal's structure or ground state is in some doubt; see the notes after the results.", "structure": {"cell": {"a": 13.219, "b": 3.666, "c": 9.671, "beta": 103.64}, "sites": [["Cr", "2a", 0, 0, 0], ["Cr", "2a", 0.0008, 0, 0.5097], ["Cr", "2a", 0.223, 0, 0.654], ["Cr", "2a", 0.3509, 0, 0.0442], ["Cr", "2a", 0.4364, 0, 0.7728], ["Cr", "2a", 0.5667, 0, 0.214], ["Cr", "2a", 0.6565, 0, 0.9545], ["Cr", "2a", 0.7757, 0, 0.3352], ["As", "2a", 0.0716, 0, 0.7779], ["As", "2a", 0.1889, 0, 0.1516], ["As", "2a", 0.3605, 0, 0.5064], ["As", "2a", 0.6364, 0, 0.4847], ["As", "2a", 0.8137, 0, 0.8389], ["As", "2a", 0.936, 0, 0.2311]], "relaxed_in": "r²SCAN", "starting_structure": "a measured one from the Crystallography Open Database"}, "ground_state": {"method": "r²SCAN", "program": "dft", "energy_above_hull_meV_per_atom": 40, "magnetic_order": "antiferromagnetic"}, "notes_on_the_results": {"notes": ["The anisotropy is not settled, since the spins' response to spin–orbit coupling comes out unstable. An unstable response may be the method's fault, or the calculated collinear order may be no minimum.", "The remaining notes are on the crystal's structure and ground state.", "Its volume ends 7% larger than in the measured structure from which it began, which is beyond the usual error.", "Against the structure on which the magnetic orders were first compared, the lowest one's relaxation strains the crystal by up to 3.5% and shifts atoms by up to 0.11 Å."]}, "run_times": {"this_calculation": ["r²SCAN single point with force-theorem magnetic anisotropy, stopped by an error, 3 runs (28 atoms, 90 k-points, spin-polarised): 5.8 to 13 min each on 16 vCPUs (AMD EPYC), summing to 26 min."]}}